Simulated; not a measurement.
{"formula": "CsRbPdCl4", "space_group": "Pmmm", "property": "band gap", "method": {"name": "HSE06, without phonons or spin–orbit coupling, but for the values that name the coupling", "program": "dft", "known_error": "We have no test on such crystals, and in our tests on nine compounds of Pd, Pt or Ir without moments, none an oxide, fluoride or chloride, HSE06 missed the measured gap by 0.3 eV on average, either way."}, "notes": ["If this gap lies between the filled and the empty d levels of Pd, excitations within that shell can absorb light far below it.", "Coordinates of k are in the reciprocal axes of the conventional cell."], "structure": {"cell": {"a": 4.397, "b": 7.119, "c": 7.533}, "sites": [["Cs", "1a", 0, 0, 0], ["Rb", "1g", 0, 0.5, 0.5], ["Pd", "1d", 0.5, 0, 0.5], ["Cl", "4v", 0.5, 0.2318, 0.2836]], "relaxed_in": "r²SCAN+rVV10", "starting_structure": "a calculated one from the Open Quantum Materials Database"}, "values": {"band_gap_eV": 3.28, "gap_type": "direct", "valence_top_at": "zone-boundary point k = (0, 0.5, 0.5)", "conduction_bottom_at": "zone-boundary point k = (0, 0.5, 0.5)", "least_direct_gap_eV": 3.28, "band_gap_with_spin_orbit_eV": 3.2}, "ground_state": {"method": "r²SCAN+rVV10", "program": "dft", "energy_above_hull_meV_per_atom": 9, "band_gap_eV": 1.9, "magnetic_order": "none"}, "notes_on_the_results": {"notes": ["The gap with spin–orbit coupling is HSE06's, less the 0.08 eV that the coupling takes from the gap in r²SCAN on this structure."]}, "run_times": {"this_property": ["HSE06 single point with band energies (7 atoms, 54 k-points, bands at 8 k-points): 19 s on 16 vCPUs (Intel Xeon).", "r²SCAN single point, 2 runs (7 atoms): 7 s (54 k-points) and 11 s (168 k-points) on 4 vCPUs (Intel Xeon).", "r²SCAN single point with band energies, 2 runs (7 atoms, 54 k-points): 7 s (bands at 4 k-points) and 10 s (bands at 70 k-points) on 4 vCPUs (Intel Xeon).", "r²SCAN+SOC single point with band energies (7 atoms, 54 k-points, with a search for the band edges over many further k-points): 7 s on 16 vCPUs (AMD EPYC).", "Together these used 9.3 vCPU-minutes.", "Of these, the runs added for a study of the band edges with spin–orbit coupling (methods run: r²SCAN, r²SCAN+SOC) used 4.2 vCPU-minutes.", "A calculation may also rest on runs that weren't added for it."]}}